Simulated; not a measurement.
{"material": "amorphous SiO₂/largely crystalline HfO₂ with an oxide layer of 50% Ca and 50% Y", "family": "dipole layers between amorphous silica and largely crystalline hafnia", "design": {"dopant": "Ca", "codopant": "Y", "share": 50}, "added_cations_1e14_per_cm2": {"Ca": 3.63, "Y": 3.63}, "method": "Learned potentials made this structure. NEP89 quenched the two films, and PET-MAD relaxed them, and then, with every mass set to 25 u, melted the middle of the stack at 5000 K, held it at 3200 K for 4.5 ps, cooled it to 1400 K in 9 ps and then to 100 K, and relaxed it. r²SCAN at 500 eV (PAW, Γ point, dipole correction) then relaxed it for up to 12 steps, towards 0.12 eV/Å. Atoms tagged 0 stayed where the potentials put them, and those tagged 2 moved as one body. The undoped stacks' and crystalline oxides' values were calculated beforehand in the DFT code, with the same PAW files. A threshold shift is the vacuum step of a blank, which is the same stack with a layer of HfO₂, less this stack's.", "check_against_measurements": "This method missed its check: for six elements, differences between mean shifts were 0.32 V off, where 0.25 was allowed and predicting no change gives 0.44. That supports a large change's direction, and not its size. The other quantities are unchecked. No measured shift was compared for Ca. Measured with Y alone, in other stacks: −0.14 V for 0.1 nm of its oxide, and −0.22 V for 0.7 nm (Zheng et al., IEEE Transactions on Electron Devices, 2022).", "limits": "There is no silicon channel, gate metal or fixed charge, and the layer was put at the interface by hand. The potentials have no explicit long-range electrostatics. PET-MAD's energies favour large dipoles more than r²SCAN's do, so it probably exaggerates differences between layers. The slab's free faces can set its gap. The melt's height is fixed by an assumed volume for each oxide, which the added thickness mostly repeats.", "note": "This is one small glass. Its step scatters from glass to glass by 0.6 to 1.2 V, depending on the layer, so only the mean of many is a prediction. A state's shares are as the DFT code divides it among the atoms, and another division would give other shares.", "zero_of_the_shifts": "The blank only adds HfO₂ to HfO₂, which should shift nothing, yet its vacuum step lies 0.26 ± 0.05 V from that of the stack with no layer, for an unknown cause. So the zero of these shifts is unsure by about that much, and those from the blank were mostly more negative than the measured ones.", "threshold_shift_of_all_cells_V": {"mean": -0.735, "standard_error": 0.08, "cells": 128, "mean_from_the_stack_with_no_layer": -0.47}, "r2SCAN": {"vacuum_step_hafnia_less_silica_eV": -0.255, "slab_gap_eV": 4.058, "highest_filled_state_shares": {"Si": 0.0, "O": 0.94, "Hf": 0.06, "Y": 0.0, "Ca": 0.0}, "lowest_empty_state_shares": {"Si": 0.16, "O": 0.68, "Hf": 0.03, "Y": 0.04, "Ca": 0.1}, "threshold_shift_V": -0.707, "largest_force_left_eV_per_angstrom": 0.092, "dopants": {"Ca": {"effective_coordination_number": 4.63, "oxygen_bond_angstrom": 2.316, "share_of_its_oxygens_on_Si": 0.65, "share_of_its_oxygens_on_Hf": 0.41}, "Y": {"effective_coordination_number": 4.66, "oxygen_bond_angstrom": 2.237, "share_of_its_oxygens_on_Si": 0.56, "share_of_its_oxygens_on_Hf": 0.56}}, "Si_O_Si_bridges": 41, "oxygens_on_one_Si": 14, "O_O_bonds": 0}, "structure_from_the_learned_potentials": {"cell_angstrom": [10.5, 10.5, 29.0], "elements": "Si O Si O O Si Si O Si O O O O Si O Si O O O O Si O Si O O Si Si Si O O O O Si O O Si O O O Si O O O Si O Si O O O O O O O Si Si O O O O O O O Si Si Si O Si O O Si O O Hf Hf Hf Hf Hf O O O Hf Hf O Hf Hf O O O O O O Hf O O O O O O Hf Hf O Hf O O O O O O Hf O O O Hf O Hf O Hf Hf O O O O O Hf O Hf O O O O O Hf Hf O Hf Hf O O O O O O O O Y O O O O O Ca O O Y O Y Ca O O Y Ca Ca", "tags": "111100101001000000000101111000010101001010100010101100110001111111110011222122222111221121121212111112121112121222121121221212121221122121112122111111111111111111", "positions_angstrom": [[7.924, 5.199, 8.78], [5.705, 9.749, 13.413], [1.128, 1.014, 11.641], [3.93, 6.101, 14.226], [0.617, 8.298, 5.788], [5.634, 7.336, 8.469], [7.925, 4.846, 11.866], [6.863, 6.361, 8.918], [0.097, 7.888, 14.483], [8.092, 10.269, 7.864], [0.619, 5.64, 5.924], [4.846, 7.835, 9.805], [3.835, 1.949, 5.298], [0.667, 4.243, 6.754], [4.625, 6.351, 7.643], [8.202, 0.136, 6.27], [4.425, 3.103, 7.539], [7.179, 9.641, 5.458], [0.771, 4.534, 8.352], [8.822, 2.155, 8.499], [4.677, 1.736, 8.378], [8.093, 4.563, 10.253], [8.435, 2.931, 7.132], [2.263, 8.504, 9.876], [1.384, 1.032, 15.374], [3.325, 5.841, 12.769], [5.056, 0.379, 14.378], [1.352, 7.004, 6.384], [7.817, 1.752, 6.147], [5.42, 7.312, 5.296], [9.778, 3.491, 6.432], [10.138, 9.154, 10.182], [3.579, 0.453, 5.941], [10.068, 0.534, 12.066], [2.006, 3.444, 6.321], [3.304, 7.303, 10.27], [9.753, 10.49, 5.79], [1.272, 7.04, 8.018], [4.048, 4.498, 12.208], [5.799, 8.831, 5.863], [3.598, 7.245, 11.906], [2.869, 7.014, 5.836], [5.012, 1.897, 13.863], [7.788, 0.97, 8.913], [6.238, 1.427, 8.702], [0.658, 9.84, 6.286], [9.541, 5.076, 12.36], [2.009, 0.063, 5.731], [9.273, 6.006, 8.345], [0.725, 9.852, 7.895], [8.102, 0.462, 10.387], [8.197, 9.053, 12.106], [3.978, 0.544, 7.519], [3.627, 3.347, 6.144], [0.267, 6.122, 12.071], [2.959, 5.812, 9.845], [5.976, 8.555, 7.456], [4.214, 4.76, 5.545], [7.401, 4.099, 7.655], [1.701, 5.493, 12.548], [10.482, 7.47, 12.885], [3.932, 2.093, 9.762], [2.037, 10.45, 14.365], [0.312, 6.022, 8.871], [9.11, 9.952, 11.182], [6.872, 5.942, 12.329], [1.062, 9.543, 9.464], [2.07, 0.413, 12.81], [4.566, 9.791, 5.38], [4.319, 6.324, 6.04], [1.481, 0.444, 10.175], [0.321, 6.283, 10.454], [6.891, 4.356, 22.172], [9.478, 2.602, 23.27], [4.228, 9.605, 23.263], [2.553, 4.355, 18.444], [9.48, 9.602, 23.268], [8.331, 0.856, 23.696], [5.482, 6.103, 21.687], [2.76, 6.105, 21.883], [1.644, 4.356, 22.174], [5.358, 6.155, 19.534], [1.253, 4.258, 20.062], [10.09, 2.921, 19.534], [9.477, 6.101, 23.27], [5.522, 4.358, 23.647], [2.448, 8.686, 17.053], [0.73, 3.058, 17.792], [0.271, 7.858, 23.636], [4.463, 7.942, 20.032], [8.716, 2.497, 17.746], [1.644, 7.856, 22.166], [7.278, 9.783, 18.023], [8.33, 4.356, 23.698], [9.542, 7.986, 19.0], [0.271, 4.351, 23.644], [3.404, 2.423, 18.489], [4.318, 9.972, 18.442], [2.909, 8.387, 18.945], [7.191, 1.044, 17.132], [6.112, 2.615, 17.805], [6.893, 7.85, 22.168], [3.604, 6.406, 18.192], [2.757, 2.608, 21.886], [6.327, 0.952, 20.044], [0.976, 5.859, 18.05], [6.546, 4.297, 19.899], [0.233, 2.598, 21.688], [5.195, 2.737, 19.58], [8.012, 6.101, 21.876], [6.869, 7.758, 20.057], [5.478, 2.614, 21.687], [6.894, 0.855, 22.168], [2.757, 9.606, 21.875], [10.436, 9.825, 19.422], [5.52, 0.857, 23.635], [10.209, 1.724, 16.42], [5.89, 9.506, 19.567], [8.331, 7.848, 23.696], [6.456, 6.118, 17.837], [8.007, 2.607, 21.882], [3.081, 7.859, 23.693], [1.889, 10.287, 19.465], [4.228, 2.607, 23.273], [9.135, 4.634, 19.516], [1.642, 0.855, 22.169], [9.596, 1.006, 19.932], [3.081, 0.854, 23.694], [1.38, 7.739, 20.084], [0.23, 9.606, 21.683], [5.522, 7.856, 23.639], [7.414, 4.375, 17.49], [0.329, 4.916, 16.291], [3.08, 4.359, 23.704], [4.229, 6.106, 23.272], [10.355, 6.262, 19.609], [5.48, 9.601, 21.68], [0.189, 0.152, 17.579], [6.752, 4.134, 15.688], [4.083, 4.498, 19.77], [0.237, 6.101, 21.689], [5.994, 0.324, 15.726], [0.271, 0.85, 23.642], [8.004, 9.603, 21.886], [5.738, 3.906, 13.824], [9.015, 5.498, 16.9], [3.565, 10.345, 14.913], [2.414, 4.644, 16.4], [9.209, 8.298, 15.158], [7.596, 3.454, 12.626], [6.072, 8.044, 12.006], [1.263, 9.034, 14.459], [10.299, 3.364, 15.154], [2.614, 0.553, 17.482], [8.579, 0.968, 15.584], [2.954, 6.772, 16.091], [7.856, 9.839, 14.213], [1.155, 2.618, 11.632], [0.806, 6.595, 15.222], [2.839, 3.711, 10.54], [9.743, 2.851, 13.085], [8.14, 7.683, 17.291]]}, "structure_after_r2SCAN": {"cell_angstrom": [10.5, 10.5, 29.0], "elements": "Si O Si O O Si Si O Si O O O O Si O Si O O O O Si O Si O O Si Si Si O O O O Si O O Si O O O Si O O O Si O Si O O O O O O O Si Si O O O O O O O Si Si Si O Si O O Si O O Hf Hf Hf Hf Hf O O O Hf Hf O Hf Hf O O O O O O Hf O O O O O O Hf Hf O Hf O O O O O O Hf O O O Hf O Hf O Hf Hf O O O O O Hf O Hf O O O O O Hf Hf O Hf Hf O O O O O O O O Y O O O O O Ca O O Y O Y Ca O O Y Ca Ca", "tags": "111100101001000000000101111000010101001010100010101100110001111111110011222122222111221121121212111112121112121222121121221212121221122121112122111111111111111111", "positions_angstrom": [[7.934, 5.205, 8.771], [5.762, 9.682, 13.357], [1.183, 0.974, 11.626], [4.011, 6.033, 14.17], [0.617, 8.298, 5.788], [5.634, 7.336, 8.469], [7.978, 4.82, 11.843], [6.863, 6.361, 8.918], [0.187, 7.78, 14.457], [8.092, 10.269, 7.864], [0.619, 5.64, 5.924], [4.847, 7.845, 9.792], [3.835, 1.949, 5.298], [0.667, 4.243, 6.754], [4.625, 6.351, 7.643], [8.202, 0.136, 6.27], [4.425, 3.103, 7.539], [7.179, 9.641, 5.458], [0.771, 4.534, 8.352], [8.822, 2.155, 8.499], [4.677, 1.736, 8.378], [8.132, 4.555, 10.226], [8.435, 2.931, 7.132], [2.275, 8.502, 9.865], [1.462, 0.934, 15.272], [3.39, 5.801, 12.72], [5.124, 0.31, 14.322], [1.352, 7.004, 6.384], [7.817, 1.752, 6.147], [5.42, 7.312, 5.296], [9.778, 3.491, 6.432], [10.153, 9.136, 10.164], [3.579, 0.453, 5.941], [10.116, 0.505, 12.043], [2.006, 3.444, 6.321], [3.311, 7.302, 10.262], [9.753, 10.49, 5.79], [1.272, 7.04, 8.018], [4.124, 4.479, 12.129], [5.799, 8.831, 5.863], [3.621, 7.23, 11.89], [2.869, 7.014, 5.836], [5.047, 1.825, 13.808], [7.788, 0.97, 8.913], [6.238, 1.427, 8.702], [0.658, 9.84, 6.286], [9.602, 4.991, 12.328], [2.009, 0.063, 5.731], [9.276, 6.018, 8.323], [0.725, 9.852, 7.895], [8.127, 0.449, 10.377], [8.239, 9.029, 12.09], [3.978, 0.544, 7.519], [3.627, 3.347, 6.144], [0.315, 6.05, 12.051], [2.97, 5.816, 9.823], [5.976, 8.555, 7.456], [4.214, 4.76, 5.545], [7.401, 4.099, 7.655], [1.767, 5.433, 12.488], [10.529, 7.397, 12.857], [3.922, 2.071, 9.754], [2.118, 10.343, 14.289], [0.313, 6.02, 8.865], [9.14, 9.938, 11.172], [6.97, 5.958, 12.292], [1.072, 9.537, 9.456], [2.143, 0.288, 12.727], [4.566, 9.791, 5.38], [4.319, 6.324, 6.04], [1.49, 0.446, 10.136], [0.33, 6.264, 10.442], [7.058, 4.185, 22.054], [9.646, 2.432, 23.153], [4.395, 9.434, 23.146], [2.695, 4.193, 18.336], [9.648, 9.432, 23.15], [8.499, 0.686, 23.578], [5.649, 5.933, 21.57], [2.928, 5.934, 21.765], [1.812, 4.185, 22.057], [5.473, 5.996, 19.43], [1.402, 4.093, 19.948], [10.227, 2.768, 19.459], [9.645, 5.931, 23.152], [5.69, 4.188, 23.529], [2.57, 8.557, 16.98], [0.828, 2.943, 17.684], [0.439, 7.687, 23.519], [4.613, 7.791, 19.944], [8.825, 2.33, 17.704], [1.812, 7.686, 22.049], [7.39, 9.601, 17.875], [8.498, 4.185, 23.581], [9.698, 7.831, 18.911], [0.438, 4.18, 23.527], [3.527, 2.263, 18.377], [4.465, 9.83, 18.348], [3.064, 8.264, 18.867], [7.3, 0.905, 17.074], [6.211, 2.474, 17.697], [7.061, 7.68, 22.051], [3.737, 6.261, 18.116], [2.925, 2.437, 21.769], [6.496, 0.788, 19.904], [1.134, 5.722, 17.943], [6.685, 4.122, 19.747], [0.4, 2.427, 21.571], [5.317, 2.568, 19.476], [8.18, 5.931, 21.759], [7.023, 7.591, 19.926], [5.646, 2.443, 21.57], [7.062, 0.685, 22.051], [2.925, 9.436, 21.758], [10.593, 9.667, 19.323], [5.688, 0.686, 23.518], [10.313, 1.589, 16.353], [6.042, 9.34, 19.455], [8.499, 7.678, 23.578], [6.569, 5.956, 17.736], [8.174, 2.437, 21.764], [3.248, 7.689, 23.576], [2.042, 10.146, 19.377], [4.396, 2.436, 23.155], [9.282, 4.482, 19.455], [1.809, 0.685, 22.051], [9.749, 0.832, 19.843], [3.248, 0.683, 23.577], [1.53, 7.582, 19.973], [0.397, 9.436, 21.565], [5.689, 7.685, 23.522], [7.534, 4.217, 17.452], [0.445, 4.76, 16.218], [3.248, 4.188, 23.586], [4.397, 5.936, 23.155], [10.512, 6.108, 19.506], [5.648, 9.431, 21.562], [0.343, 0.016, 17.485], [6.889, 3.997, 15.619], [4.22, 4.328, 19.668], [0.404, 5.93, 21.572], [6.073, 0.246, 15.656], [0.439, 0.68, 23.525], [8.171, 9.432, 21.769], [5.785, 3.828, 13.821], [9.148, 5.34, 16.868], [3.641, 10.257, 14.856], [2.537, 4.498, 16.288], [9.306, 8.181, 15.144], [7.61, 3.427, 12.575], [6.12, 8.016, 11.954], [1.351, 8.925, 14.404], [10.372, 3.231, 15.083], [2.749, 0.401, 17.377], [8.673, 0.842, 15.52], [3.041, 6.642, 16.049], [7.895, 9.687, 14.239], [1.211, 2.575, 11.659], [0.891, 6.469, 15.151], [2.848, 3.7, 10.539], [9.715, 2.749, 13.066], [8.253, 7.508, 17.252]]}, "run_times": ["melt and quench of 2 cells with the learned potential PET-MAD, 64 runs (162 atoms): 2,284 to 5,014 s each on 4 vCPUs (AMD EPYC, Intel Xeon).", "r²SCAN relaxation, 128 runs (162 atoms): 101 to 951 s each on 16 vCPUs (AMD EPYC, Intel Xeon).", "HSE06 single point, 4 runs (162 atoms): 421 to 576 s each on 16 vCPUs (AMD EPYC)."]}